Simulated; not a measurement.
{"formula": "K2ThTeO6", "space_group": "Fm-3m", "property": "orbital make-up of the electronic states", "method": {"name": "r²SCAN, with Löwdin's projections of the states", "program": "our DFT code", "known_error": "In our tests on 61 crystals, our DFT code and VASP agreed within 0.05 eV on a centre and 1 point on a share nine times in ten, but another choice of orbitals often changes a share by 10 to 60% of itself, and typically moves a centre by 0.1 eV, or by 0.3 for an early metal's d and 0.7 for a metal's p."}, "notes": ["Our DFT code projects the states on free atoms' orbitals, made orthogonal by Löwdin's method, and our own script averages over energy, so counts and shares are approximate.", "A shell's centre is the mean energy of the middle 80% of its filled states, over all its element's atoms, and its marks are the means around their 10% and 90% points. Its count includes its share of the bonds, so a formally empty shell has one too.", "What a shell has below the lowest energy that is counted, as in the 2s bands of N, O and F, is left out, so its count can be short.", "Energies are from the valence-band top, and states are counted down to −12 eV, or −17 for K 3p and Te 5s. A shell may have gaps between its marks, so its centre is a mean and needn't be a level. Weight in a distant band can pull a mark far out, and the centre too.", "The shares of the highest filled and the lowest empty state are means over any states that are degenerate with them. Those within 0.3 eV can differ, since a flatter band nearby can outweigh that state.", "In reality the 5f states of Th are much changed by spin–orbit coupling and by correlation, which are left out, so their figures are only a rough guide.", "The rest of the states lies in shells that aren't named, such as most elements' outer s, or in no orbital, as between the atoms. Most metals' empty p shells aren't projected on, so their neighbours' counts and shares take in part of that weight.", "The d shell of Th is wide enough to take in part of the neighbours' states, so its weight in the filled states can be too high.", "The f shell of Th is empty in the free atom, so its count is mixed in from other states, and its weight in the filled states depends much on the projection.", "r²SCAN puts the empty f levels of Th too low, so their share of the lowest empty states can be too high.", "These states are calculated without spin–orbit coupling, which would split Te 5p, Th 5f and Th 6d.", "The remaining notes are on the crystal's structure and ground state.", "The gap in r²SCAN is typically 20 to 30% too narrow, by our tests."], "structure": {"cell": {"a": 8.437}, "sites": [["K", "8c", 0.25, 0.25, 0.25], ["Th", "4a", 0, 0, 0], ["Te", "4b", 0.5, 0.5, 0.5], ["O", "24e", 0.2709, 0, 0]], "relaxed_in": "r²SCAN", "starting_structure": "a calculated one from the Alexandria database"}, "values": {"filled_shells": {"K 3p": {"electrons_per_atom": 6.0, "centre_eV": -11.62, "lower_mark_eV": -11.7, "upper_mark_eV": -11.6}, "Th 6d": {"electrons_per_atom": 1.5, "centre_eV": -2.79, "lower_mark_eV": -6.9, "upper_mark_eV": -1.3}, "Th 5f": {"electrons_per_atom": 0.7, "centre_eV": -1.81, "lower_mark_eV": -4.7, "upper_mark_eV": -0.8}, "Te 5s": {"electrons_per_atom": 0.7, "centre_eV": -8.87, "lower_mark_eV": -12.9, "upper_mark_eV": -8.0}, "Te 5p": {"electrons_per_atom": 1.2, "centre_eV": -4.83, "lower_mark_eV": -5.5, "upper_mark_eV": -3.8}, "O 2p": {"electrons_per_atom": 4.9, "centre_eV": -1.83, "lower_mark_eV": -4.6, "upper_mark_eV": -0.4}}, "shares_within_0.3_eV_of_the_valence_band_top_percent": {"O 2p": 97, "Th 5f": 1, "the rest": 2}, "shares_within_0.3_eV_of_the_conduction_band_bottom_percent": {"O 2p": 34, "Te 5s": 32, "Th 6d": 12, "Th 5f": 7, "the rest": 16}, "shares_of_the_highest_filled_state_percent": {"O 2p": 99, "the rest": 1}, "shares_of_the_lowest_empty_state_percent": {"O 2p": 34, "Te 5s": 33, "Th 6d": 15, "the rest": 18}}, "ground_state": {"method": "r²SCAN", "program": "our DFT code", "energy_above_hull_meV_per_atom": 0, "magnetic_order": "none"}, "notes_on_the_results": {"notes": ["The highest energy at which K 3p holds most of the states is −11.54 eV, and the next band begins 2.15 eV above that."]}, "run_times": {"this_property": ["Our DFT code, r²SCAN single point with density of states (10 atoms, 5×5×5 k-mesh, 12×12×12 k-mesh for the density of states): 9 s on 16 vCPUs (Intel Xeon)."]}}